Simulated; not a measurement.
{"formula": "NaNp5S8", "space_group": "I-4", "property": "band gap", "method": {"name": "HSE06, without phonons or spin–orbit coupling", "program": "dft", "known_error": "We have no test on such magnets, and in our tests on four magnetic dioxides of actinides HSE06 missed the measured gap by 0.3 eV on average."}, "notes": ["Whether the gap is direct is judged in the zone of the magnetic cell, which is twice as large as the crystal's primitive cell and folds its bands.", "Spin–orbit coupling, which is left out, splits a partly filled f shell, and may change this gap markedly.", "The remaining notes are on the crystal's structure and ground state.", "A partly filled 5f shell has several states in r²SCAN, and a calculation can end in one that is up to 0.1 eV per atom above the lowest, with another gap and another ranking of the magnetic orders.", "The ground state's moments on neptunium are the spins alone, without the orbital moments that spin–orbit coupling brings. The real moments on neptunium, and their order, may be quite different, or they may vanish.", "r²SCAN puts the filled 5f levels of neptunium too high and the empty ones too low, so the real gap may be much wider than r²SCAN's.", "r²SCAN can choose the wrong magnetic order, or give one to a crystal that really has none."], "caution": "The crystal's structure or ground state is in some doubt; see the notes after the results.", "structure": {"cell": {"a": 8.524, "c": 8.527}, "sites": [["Na", "2a", 0, 0, 0], ["Np", "2c", 0, 0.5, 0.25], ["Np", "8g", 0.1324, 0.252, 0.6281], ["S", "8g", 0.0748, 0.3284, 0.9494], ["S", "8g", 0.0759, 0.1802, 0.3095]], "relaxed_in": "r²SCAN", "starting_structure": "a calculated one from the Alexandria database"}, "values": {"band_gap_eV": 1.92, "gap_type": "indirect, but nearly direct", "least_direct_gap_eV": 1.93, "band_gap_with_spin_orbit_eV": null}, "ground_state": {"method": "r²SCAN", "program": "dft", "energy_above_hull_meV_per_atom": 11, "band_gap_eV": 1.01, "band_gap_with_spin_orbit_eV": 0.83, "magnetic_order": "antiferromagnetic", "kind_of_order_is_decided_in_this_method": false}, "notes_on_the_results": {"notes": ["HSE06 with spin–orbit coupling isn't set up here for magnets. The change that the coupling makes in r²SCAN would leave a gap of 1.73 eV, but what it does to this partly filled shell there needn't hold in HSE06.", "The remaining notes are on the crystal's structure and ground state.", "In its magnetic order, a distortion shifts atoms by up to 0.03 Å, which is averaged out in the structure that is given.", "The ground state's band edges weren't searched for again with spin–orbit coupling, so its gap with that may be too wide.", "A run with spin–orbit coupling can settle in several states, so it was started both afresh and from the saved density of a run without the coupling. The start from the density gives the values with the coupling, since it ended 37 meV per Np atom below the fresh start, which had a gap of 0.53 eV. These starts can't rule out a still lower state. Each run that read the density was on the DFT code, and its time includes a repeat of the run that saved it.", "The magnetic order is undecided, since the states that were compared may fill their orbitals differently."]}, "run_times": {"this_property": ["HSE06 single point with band energies, with its SCF unconverged (28 atoms, 16 k-points, bands at 4 k-points, spin-polarised): 3.1 min on 32 vCPUs (Intel Xeon).", "HSE06 single point with band energies, 2 runs (28 atoms, 16 k-points, bands at 4 k-points, spin-polarised): 50 to 97 min each on 32 vCPUs (Intel Xeon).", "PBEsol+U single point, 2 runs (28 atoms, 4 k-points, spin-polarised): 65 s to 12 min each on 4 vCPUs (Intel Xeon).", "PBEsol+U search for the lowest filling of the orbitals (28 atoms, 4 k-points, spin-polarised, light settings): 21 min on 4 vCPUs (Intel Xeon).", "Together these used 82 vCPU-hours."]}}